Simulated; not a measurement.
{"formula": "GeTa2O6", "space_group": "Cc", "property": "Seebeck coefficient against doping and temperature", "of": {"carriers": "electrons"}, "method": {"name": "Boltzmann equation at a constant relaxation time, on r²SCAN's bands with spin–orbit coupling", "program": "The DFT code and BoltzTraP2 26.3.1", "known_error": "In our only tests with gaps over 1 eV in r²SCAN, on three oxides and TiCoSb, whose gaps reach 2.2 eV, it fell short of all 14 measured coefficients, typically by a third. Our checks add no k-points between the lines that a note describes, so a value can occasionally be off by several times what they show, above all where many bands cross near an edge, as in a supercell."}, "notes": ["Each mass is that of one parabolic band with as many electrons and the same conductivity or Seebeck coefficient.", "The values without an axis are for grains of all orientations side by side. In so low a symmetry the axes are the conductivity's principal ones, which are found anew at each doping and temperature.", "While one sign of carrier conducts, the coefficient depends on how the relaxation time changes with energy, and not on its length. The second set of values has scattering in proportion to the density of states, which in doped crystals missed measurements by more, nearly always falling short, and sometimes had the wrong sign.", "Doping only moves the Fermi level in the static crystal's bands, which is crude at 10²¹ per cm³. Phonon drag and polarons are left out, and whether the crystal can be so doped or so heated isn't calculated.", "The remaining notes are on the crystal's structure and ground state.", "The gap in r²SCAN is typically 20 to 30% too narrow, by our tests."], "caution": "Some of these results are doubtful; see the notes after them.", "structure": {"cell": {"a": 16.9, "b": 4.856, "c": 5.547, "beta": 90.03}, "sites": [["Ge", "4a", 0, 0.1912, 0], ["Ta", "4a", 0.1637, 0.2474, 0.3718], ["Ta", "4a", 0.3268, 0.2544, 0.0341], ["O", "4a", 0.0618, 0.0775, 0.2991], ["O", "4a", 0.1348, 0.4578, 0.6354], ["O", "4a", 0.2103, 0.0627, 0.0495], ["O", "4a", 0.2738, 0.436, 0.3448], ["O", "4a", 0.3502, 0.044, 0.7607], ["O", "4a", 0.4235, 0.4244, 0.0804]], "relaxed_in": "r²SCAN", "starting_structure": "a guess, made by putting other elements into another crystal's structure, and relaxing or resizing it with learned potentials"}, "values": {"net_doping_per_cm3": [1e+18, 1e+19, 1e+20, 1e+21], "seebeck_coefficient_microvolt_per_K": {"300 K": [-698, -500, -304, -120], "600 K": [-760, -562, -364, -166], "900 K": [-792, -593, -395, -196]}, "seebeck_coefficient_with_scattering_by_density_of_states_microvolt_per_K": {"300 K": [-647, -449, -255, -91], "600 K": [-735, -537, -340, -153], "900 K": [-781, -583, -385, -192]}, "seebeck_coefficient_by_axis_microvolt_per_K": {"best conducting": {"300 K": [-711, -513, -315, -122], "600 K": [-765, -567, -368, -169], "900 K": [-795, -597, -398, -200]}, "second": {"300 K": [-692, -494, -299, -123], "600 K": [-763, -565, -367, -171], "900 K": [-794, -596, -398, -199]}, "third": {"300 K": [-673, -475, -279, -99], "600 K": [-732, -534, -335, -136], "900 K": [-764, -565, -367, -168]}}, "conductivity_over_relaxation_time_1e18_per_ohm_m_s": {"300 K": [0.011, 0.11, 1.1, 9.8], "600 K": [0.0087, 0.087, 0.86, 7.8], "900 K": [0.0071, 0.071, 0.71, 6.5]}, "conductivity_over_relaxation_time_by_axis_1e18_per_ohm_m_s": {"best conducting": {"300 K": [0.016, 0.16, 1.6, 15], "600 K": [0.013, 0.13, 1.3, 12], "900 K": [0.011, 0.11, 1.1, 10]}, "second": {"300 K": [0.012, 0.12, 1.2, 11], "600 K": [0.0097, 0.097, 0.96, 8.8], "900 K": [0.0081, 0.081, 0.8, 7.5]}, "third": {"300 K": [0.005, 0.049, 0.48, 3.7], "600 K": [0.0032, 0.032, 0.31, 2.6], "900 K": [0.0023, 0.023, 0.22, 1.9]}}, "fermi_level_above_the_conduction_band_bottom_eV": {"300 K": [-0.15, -0.09, -0.03, 0.06], "600 K": [-0.35, -0.23, -0.11, 0.03], "900 K": [-0.57, -0.39, -0.21, -0.02]}, "conductivity_mass_in_electron_masses": {"300 K": [2.6, 2.6, 2.6, 2.9], "600 K": [3.2, 3.2, 3.3, 3.6], "900 K": [4.0, 4.0, 4.0, 4.3]}, "seebeck_mass_in_electron_masses": {"300 K": [4.9, 4.9, 4.9, 4.5], "600 K": [4.0, 4.0, 3.9, 3.6], "900 K": [3.4, 3.4, 3.3, 3.1]}, "highest_power_factor_over_relaxation_time_1e10_W_per_m_K2_s": {"300 K": 16, "600 K": 22, "900 K": 25}, "doping_at_that_power_factor_per_cm3": {"300 K": 5e+20, "600 K": 8e+20, "900 K": 1e+21}, "seebeck_coefficient_at_that_power_factor_microvolt_per_K": {"300 K": -167, "600 K": -186, "900 K": -196}, "gap_of_these_bands_eV": 2.6}, "ground_state": {"method": "r²SCAN", "program": "dft", "energy_above_hull_meV_per_atom": 18, "magnetic_order": "none"}, "notes_on_the_results": {"notes": ["The bands have a gap of 2.60 eV, against a gap of 2.66 eV without spin–orbit coupling.", "Within 0.3 eV of their bottom, the conduction bands have minima at a point near k = (0.93, 0.21, −0.08) (2 valleys, with one spin), at Γ (one valley, with one spin, 0.04 eV higher) and at the zone-boundary point k = (1, 0, 0) (one valley, 0.19 eV higher). Here k is in the reciprocal axes of the conventional cell. Valleys with a barrier of under 15 meV between them count as one. Where the coupling parts the spins, a valley that is named for a point may lie beside it. Where two bands cross, the interpolation can make the crossing look like a valley.", "The sums count the calculated bands' states within 1.2 eV of the band edges, with BoltzTraP2's limit on the Fermi function's argument (fd._FD_XMAX) set to 60. For the second set, our script finds the mean squared velocity at each energy in bins of 0.005 meV, on up to eight randomly shifted k-meshes.", "BoltzTraP2 interpolated the bands from 1,247 k-points that symmetry leaves distinct, and misses further points near the edges by about 1 meV. The crystal's lattice planes lie up to 8.5 Å apart, so each k-point near a band edge was put on a line of 16 across the zone, at right angles to those planes. As a check, the sums were repeated with lines of half as many, and with a Fourier series that is smoother from one line to the next, each time with other random shifts. That changes the given tables of Seebeck coefficients and conductivities by 1% or less, with a coefficient's size taken as at least 86 μV/K and at most 500.", "The highest power factor is sought among the dopings of 10¹⁷ to 10²¹ per cm³ that give the coefficient the carriers' own sign, and leave the Fermi level within 0.5 eV of the gap. At 900 K it is still rising at one of those limits."]}, "run_times": {"this_property": ["r²SCAN+SOC single point with band energies, 7 runs (18 atoms, 36 k-points): from 61 s (bands at 57 k-points) to 4.1 min (bands at 206 k-points) on 16 vCPUs, summing to 16 min.", "BoltzTraP2, band interpolation and Boltzmann transport, 3 runs (18 atoms, 18 bands): from 22 s to 35 s (both of those: 1,247 irreducible k-points) on 4 vCPUs, summing to 85 s.", "BoltzTraP2, band interpolation and search for valleys (18 atoms, 18 bands, 221 irreducible k-points): 2 s on 4 vCPUs (AMD EPYC).", "Together these used 4.4 vCPU-hours."]}}